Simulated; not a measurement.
{"formula": "K2AgFeF6", "space_group": "R-3", "property": "refractive index and optical absorption", "method": {"name": "r²SCAN+U by independent particles, moved to HSE06's gap, without excitons, local fields, phonons or spin–orbit coupling", "program": "dft", "known_error": "We have no test on magnets, and in our tests on 54 other crystals with direct gaps over 1.2 eV, it missed the refractive index measured below the gap by 3% on average."}, "notes": ["In a magnet one shift for all transitions is crude, and those within an ion's own shell, which colour many such crystals, are missing.", "The onsets share the error of HSE06's gap. In our tests on 44 magnetic insulators of 3d metals, HSE06 missed the measured gap, mostly an edge of absorption, by 0.7 eV on average, and was usually too wide.", "The remaining notes are on the crystal's structure and ground state.", "In our tests on five chlorides and bromides, the gap in r²SCAN with a U was up to 1.5 eV too narrow. We have tested no fluoride, whose gap may be several eV too narrow.", "r²SCAN+U can choose the wrong magnetic order, or give one to a crystal that really has none."], "caution": "Some of these results are doubtful; see the notes after them.", "values": {"refractive_index_at_long_wavelengths": 1.55, "electronic_permittivity": 2.41, "refractive_index_at_589_nm": 1.58, "refractive_index_at_589_nm_by_polarisation": {"across c": 1.58, "along c": 1.57}, "birefringence_at_long_wavelengths": 0.007, "birefringence_at_589_nm": 0.008, "abbe_number": 27, "onset_of_direct_absorption_at_1_per_μm_eV": 3.73, "onset_above_band_gap_eV": 0.19, "onset_of_direct_absorption_at_10_per_μm_eV": 3.92, "direct_absorption_at_589_nm_per_μm": 0, "efficiency_of_an_ideal_solar_cell_0.5_μm_thick_by_direct_absorption_percent": 0.5}, "structure": {"cell": {"a": 6.124, "c": 14.259}, "sites": [["K", "6c", 0, 0, 0.2525], ["Ag", "3a", 0, 0, 0], ["Fe", "3b", 0, 0, 0.5], ["F", "18f", 0.0435, 0.455, 0.2449]], "relaxed_in": "r²SCAN+U (U = 2.5 eV on Fe)", "starting_structure": "a calculated one from the Open Quantum Materials Database"}, "ground_state": {"method": "r²SCAN+U", "program": "dft", "energy_above_hull_meV_per_atom": 6, "magnetic_order": "antiferromagnetic"}, "notes_on_the_results": {"notes": ["Every transition is moved up by 1.38 eV, which makes the least direct gap 3.56 eV, as in HSE06. That is also its band gap, to within 0.02 eV.", "The transition across r²SCAN+U's least direct gap is forbidden or nearly so: its Kane energy 2|p|²/m is under 0.01 eV. No transition at that point up to 3.0 eV higher has a mean Kane energy of 1 eV.", "The polarisations' onsets lie close together: their spread, from where one reaches 1 per μm to where all do, is 0.06 eV.", "Up to 11 eV, the mean ε₂, smoothed by 0.1 eV, has 6 peaks, of which the lowest in energy and the most prominent are 0.52 at 3.9 eV, 3.2 at 4.8 eV, 1.7 at 7.0 eV and 2.3 at 9.4 eV.", "The order of its spins splits polarisations that the given structure makes alike, so the spread of the onsets is unsure, and the birefringence may owe something to that order."]}, "run_times": {"this_property": ["HSE06 single point with band energies (20 atoms, 24 k-points, bands at 5 k-points, spin-polarised): 72 s on 16 vCPUs (Intel Xeon).", "r²SCAN+U single point with independent-particle optics (20 atoms, 162 k-points, 170 bands, k·p interpolation between the k-points, spin-polarised): 2.7 min on 16 vCPUs (Intel Xeon).", "r²SCAN+U single point with independent-particle optics (20 atoms, 162 k-points, 1 k-point for the optics, 40 empty bands, spin-polarised): 1.8 min on 16 vCPUs (Intel Xeon).", "Together these used 91 vCPU-minutes."]}}